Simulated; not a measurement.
{"formula": "Ti2MnAg", "space_group": "P4/mmm", "property": "optical response and colour of a metal", "method": {"name": "r²SCAN", "program": "dft", "known_error": "In our tests on 21 metals, its reflectance near 633 nm missed the measured one by 4 percentage points in the median, but by 19 to 28 in copper, TiN and AuAl₂, and in an earlier test by 38 in VN."}, "notes": ["The spectrum is that of independent particles, without local fields or spin–orbit coupling. The free electrons' damping isn't calculated, but taken as 0.1 eV. The transitions between bands are smeared by 0.1 eV, and their lifetimes, which would smooth peaks and dips, are left out.", "A reflectance is a flat surface's at normal incidence, and the colour is that of its mirror reflection in daylight. They and ε are means over polarisations. The film is free-standing and has that mean ε, and the sunlight is AM1.5G. The sphere is far smaller than the wavelength, and a value for a range is a mean over photon energy. The dip is the lowest clear local minimum from 390 to 750 nm, and its place is only rough.", "r²SCAN puts the filled d bands of Ag too high, so any transitions from them begin too low, in a true metal by some tenths of an eV.", "The lowest plasmon is taken as the first energy at which ε₁ rises through zero with an ε₂ under 2, or under 5 if that zero is sharp. The strongest peak of energy loss can lie far higher. Over 8 eV ε₁ often grazes zero, so the plasmon can be many eV wide, and another zero could have counted. Its energy hasn't been tested against measurement."], "values": {"unscreened_plasma_energy_of_free_electrons_eV": 3.98, "least_unscreened_plasma_energy_over_polarisations_eV": 3.52, "polarisation_of_plasmon_and_onset": "across c", "lowest_plasmon_eV": 11.36, "interband_onset_eV": null, "reflectance_percent": {"450 nm": 55, "550 nm": 54, "633 nm": 56, "650 nm": 56}, "permittivity_at_633_nm": {"ε1": 4.7, "ε2": 26}, "dip_in_reflectance": {"wavelength_nm": 510, "reflectance_percent": 50}, "interband_ε2": {"0.5 eV": 77, "0.75 eV": 42, "1 eV": 31, "1.25 eV": 24, "1.5 eV": 22, "2 eV": 26, "3 eV": 23, "5 eV": 8.0}, "colour_CIELAB": {"L*": 78, "a*": 3, "b*": 0, "C*": 3}, "sunlight_absorbed_by_an_opaque_piece_percent": 42, "daylight_through_a_10_nm_film_percent": 19, "width_of_hyperbolic_range_eV": 0.0, "absorption_of_a_small_sphere_in_water_um2_per_um3": {"400 to 700 nm": 11, "700 to 1350 nm": 5.0}, "mean_interband_ε2_from_800_to_2500_nm": 36}, "structure": {"cell": {"a": 2.954, "c": 6.943}, "sites": [["Ti", "2g", 0, 0, 0.2052], ["Mn", "1c", 0.5, 0.5, 0], ["Ag", "1d", 0.5, 0.5, 0.5]], "relaxed_in": "r²SCAN", "starting_structure": "a calculated one from the Alexandria database"}, "ground_state": {"method": "r²SCAN", "program": "dft", "energy_above_hull_meV_per_atom": 33, "magnetic_order": "none"}, "notes_on_the_results": {"notes": ["The free electrons' plasma energy is 3.98 eV (4.2 across c and 3.5 along c). The plasmon is given for light polarised across c, where the crystal conducts best. That polarisation's ε₁ first rises through zero at 1.40 eV, but with an ε₂ of 25 that is too damped to count as a plasmon. The lowest zero that is sharp, or has little loss, is the plasmon at 11.36 eV.", "For light polarised across c, the ε₂ of the transitions between bands is already over 1 at 0.3 eV, the lowest energy that is looked at, so no onset is given. A clear window, in which it stays under 1 just above the plasmon, is looked for only where the plasmon lies under 5 eV.", "The absorption of a small sphere of it in water has no strong, clear peak between 0.5 and 5 eV, but rises to 64 μm² per μm³ by 5 eV. The sphere's plasmon needs ε₁ near −3.5 and a small ε₂.", "From 0.95 eV to 1.39 eV, ε₁ is negative for one polarisation and positive for another. But to count as hyperbolic it has to be larger in size than ε₂ in both, and no such range is 0.05 eV wide. Within that stretch it comes nearest at 1.16 eV, where ε is −6.1 + 30i across c and 4.9 + 23i along c."]}, "run_times": {"this_property": ["r²SCAN single point with independent-particle optics (4 atoms, 968 k-points, 484-point k-mesh for the optics, 65 bands, k·p interpolation between the k-points): 32 s on 4 vCPUs (AMD EPYC)."]}}